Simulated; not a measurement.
{"formula": "CdGeO3", "space_group": "C2/c", "property": "spin–orbit splittings at the band edges", "method": {"name": "r²SCAN with spin–orbit coupling", "program": "dft", "known_error": "In our tests on 11 semiconductors with no atom heavier than tellurium, r²SCAN's split-off energies were typically 5% under the measured ones (in Carrier and Wei, arXiv:cond-mat/0403409), while its gaps are usually too narrow, and its spin splittings have had only one test against measurement (Sakano et al., arXiv:1205.3005)."}, "notes": ["The bands, and so the gap, were made self-consistent with spin–orbit coupling, with no atom moved.", "The crystal has an inversion, which with time reversal keeps every level twofold, so no band's spins are split.", "Coordinates of k are in the reciprocal axes of the conventional cell.", "The remaining notes are on the crystal's structure and ground state.", "The gap of an oxide of Zn, Cd, In or tetravalent Sn in r²SCAN is often half the real one."], "structure": {"cell": {"a": 10.214, "b": 9.682, "c": 5.389, "beta": 102.13}, "sites": [["Cd", "4e", 0, 0.0959, 0.25], ["Cd", "4e", 0, 0.7114, 0.25], ["Ge", "8f", 0.2045, 0.4107, 0.2758], ["O", "8f", 0.1217, 0.0934, 0.653], ["O", "8f", 0.1244, 0.2672, 0.1303], ["O", "8f", 0.1472, 0.4468, 0.5637]], "relaxed_in": "r²SCAN", "starting_structure": "a measured one from the Crystallography Open Database"}, "values": {"r²SCAN_gap_without_the_coupling_eV": 2.18, "r²SCAN_gap_with_the_coupling_eV": 2.18, "valence_top_at": "near k = (0.17, 0, −0.36)", "conduction_bottom_at": "Γ", "valence_spin_splitting_meV": 0, "valence_spin_splitting_coefficient_α_eV_Å": 0, "conduction_spin_splitting_meV": 0, "conduction_spin_splitting_coefficient_α_eV_Å": 0}, "ground_state": {"method": "r²SCAN", "program": "dft", "energy_above_hull_meV_per_atom": 5, "magnetic_order": "none"}, "notes_on_the_results": {"notes": ["Without the coupling, neither edge is a threefold level that lies clear of the other bands, so no split-off energy is given."]}, "run_times": {"this_property": ["r²SCAN+SOC single point with band energies (20 atoms, 40 k-points, with a search for the band edges over many further k-points): 20 s on 16 vCPUs (AMD EPYC)."]}}